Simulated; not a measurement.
{"series": "Sr on Zr's site in different crystals", "what_changes": "the host, in order of its band gap", "about": "These values are gathered from the members' own records, and the series may have further members that aren't given here. A pair of members is compared in the methods that have both. The methods disagree on it if two put it in opposite orders, each by more than any stated margin, and it's otherwise too close to tell if one is within that margin. Signs are counted likewise. A percentage is null where the mean size is within the margin. Agreement between methods doesn't show that they're right.", "quantities": [{"quantity": "the donor level, at which it stops being positive, in eV below the conduction-band bottom", "methods_and_checks": ["Each member is one guest atom in a supercell at one k-point, corrected for the cell's size, and usually by a larger cell in r²SCAN, which in narrow gaps has four. With VASP its structures were searched for in PBEsol and relaxed in r²SCAN, with rVV10 where that is named. The hybrids HSE06 and DD-RSH-CAM, in our DFT code, start mainly from those and from each other's, and r²SCAN's levels are set against HSE06's band edges, so the three aren't independent. Spin–orbit coupling is left out. Where an element has several sites, members may be on different ones. A value that isn't settled is left out, and the members' own records have further doubts. On 104 measured levels r²SCAN was 14% of the gap off on average, which passed our mark. It missed on 3d metals on a site and in Ge. On 105 measured levels HSE06 was 13% of the gap off on average, which passed our mark. It missed on 3d metals on a site, on interstitials and in Ge. On 98 measured levels DD-RSH-CAM was 16% of the gap off on average, which passed our mark. It missed on 3d metals on a site, on interstitials, in Ge, on single acceptors, on interstitial hydrogen and on 3d metals. The tests of the method as it's run here weren't blind: the calculation, and our rules for which values count, were refined after results on those cases had been seen, though nothing was fitted to them. In earlier blind tests against measurement, all three passed our mark on hydrogen and missed it on single donors, and r²SCAN passed it on 3d metals and missed it on single acceptors. A level in the gap is never negative, so the tally of signs says nothing here."], "members": [{"member": "PbZrO3 (Pbam)", "note": "None is counted, though there may be one, in each method. The host is probably unstable at 0 K."}, {"member": "ZrO2 (P2_1/c)", "note": "None is counted, though there may be one, in r²SCAN. It isn't settled in HSE06 and DD-RSH-CAM."}, {"member": "HfZrO4 (Cmmm)", "note": "It is (+1/−2) in HSE06. It is (+1/−1) in DD-RSH-CAM. None is counted, though there may be one, in r²SCAN.", "HSE06": 4.67, "DD-RSH-CAM": 5.15}, {"member": "HfZrO4 (P-1)", "note": "None is counted, though there may be one, in r²SCAN.", "HSE06": 4.61, "DD-RSH-CAM": 4.96}, {"member": "ZrO2 (Pca2_1)", "note": "None is counted, though there may be one, in r²SCAN. It isn't settled in HSE06 and DD-RSH-CAM."}, {"member": "HfZrO4 (P2_1)", "note": "It is (+2/0) in r²SCAN and HSE06. None is counted, though there may be one, in DD-RSH-CAM.", "r²SCAN": 5.09, "HSE06": 5.0}, {"member": "ZrO2 (P4_2/nmc)", "note": "None is counted, though there may be one, in each method."}, {"member": "ZrSiO4 (I4_1/amd)", "note": "None is counted, though there may be one, in each method."}], "agreement": {"margin": 0.05, "all methods": {"on_each_member's_sign": {"agree": 3, "disagree": 0}, "on_each_pair's_order": {"agree": 1, "disagree": 0}}, "DD-RSH-CAM against HSE06": {"on_each_member's_sign": {"agree": 2, "disagree": 0}, "on_each_pair's_order": {"agree": 1, "disagree": 0}, "mean_difference": 0.415, "mean_absolute_difference_as_percent_of_the_mean_size": 8.9, "mean_absolute_difference_in_changes_between_members_as_percent_of_their_mean_size": 216.7}}}, {"quantity": "the acceptor level, at which it turns negative, in eV above the valence-band top", "methods_and_checks": ["Each member is one guest atom in a supercell at one k-point, corrected for the cell's size, and usually by a larger cell in r²SCAN, which in narrow gaps has four. With VASP its structures were searched for in PBEsol and relaxed in r²SCAN, with rVV10 where that is named. The hybrids HSE06 and DD-RSH-CAM, in our DFT code, start mainly from those and from each other's, and r²SCAN's levels are set against HSE06's band edges, so the three aren't independent. Spin–orbit coupling is left out. Where an element has several sites, members may be on different ones. A value that isn't settled is left out, and the members' own records have further doubts. On 104 measured levels r²SCAN was 14% of the gap off on average, which passed our mark. It missed on 3d metals on a site and in Ge. On 105 measured levels HSE06 was 13% of the gap off on average, which passed our mark. It missed on 3d metals on a site, on interstitials and in Ge. On 98 measured levels DD-RSH-CAM was 16% of the gap off on average, which passed our mark. It missed on 3d metals on a site, on interstitials, in Ge, on single acceptors, on interstitial hydrogen and on 3d metals. The tests of the method as it's run here weren't blind: the calculation, and our rules for which values count, were refined after results on those cases had been seen, though nothing was fitted to them. In earlier blind tests against measurement, all three passed our mark on hydrogen and missed it on single donors, and r²SCAN passed it on 3d metals and missed it on single acceptors. A level in the gap is never negative, so the tally of signs says nothing here."], "members": [{"member": "PbZrO3 (Pbam)", "note": "It is (0/−2) in each method. The host is probably unstable at 0 K.", "r²SCAN": 0.81, "HSE06": 0.78, "DD-RSH-CAM": 1.07}, {"member": "ZrO2 (P2_1/c)", "note": "It is (0/−2) in HSE06 and DD-RSH-CAM. It rests on a trapped carrier's orbital in r²SCAN.", "r²SCAN": 1.11, "HSE06": 1.29, "DD-RSH-CAM": 1.98}, {"member": "HfZrO4 (Cmmm)", "note": "It is (+1/−2) in HSE06. It is (+1/−1) in DD-RSH-CAM. It isn't settled in r²SCAN.", "HSE06": 0.69, "DD-RSH-CAM": 1.37}, {"member": "HfZrO4 (P-1)", "note": "It is (0/−2) in HSE06 and DD-RSH-CAM. It isn't settled in r²SCAN.", "HSE06": 1.27, "DD-RSH-CAM": 1.97}, {"member": "ZrO2 (Pca2_1)", "note": "It is (0/−2) in HSE06 and DD-RSH-CAM. It isn't settled in r²SCAN.", "HSE06": 1.15, "DD-RSH-CAM": 1.81}, {"member": "HfZrO4 (P2_1)", "note": "It is (0/−2) in HSE06 and DD-RSH-CAM. It isn't settled in r²SCAN.", "HSE06": 1.12, "DD-RSH-CAM": 1.83}, {"member": "ZrO2 (P4_2/nmc)", "note": "It is (0/−2) in each method.", "r²SCAN": 1.47, "HSE06": 1.61, "DD-RSH-CAM": 2.26}, {"member": "ZrSiO4 (I4_1/amd)", "note": "It is (0/−2) in HSE06. It isn't settled in r²SCAN.", "HSE06": 0.87, "DD-RSH-CAM": 1.84}], "agreement": {"margin": 0.05, "all methods": {"on_each_member's_sign": {"agree": 8, "disagree": 0}, "on_each_pair's_order": {"agree": 23, "disagree": 1, "too_close_to_tell": 4}}, "DD-RSH-CAM against HSE06": {"on_each_member's_sign": {"agree": 8, "disagree": 0}, "on_each_pair's_order": {"agree": 23, "disagree": 1, "too_close_to_tell": 4}, "mean_difference": 0.669, "mean_absolute_difference_as_percent_of_the_mean_size": 60.9, "mean_absolute_difference_in_changes_between_members_as_percent_of_their_mean_size": 50.8}, "r²SCAN against HSE06": {"on_each_member's_sign": {"agree": 3, "disagree": 0}, "on_each_pair's_order": {"agree": 3, "disagree": 0}, "mean_difference": -0.0967, "mean_absolute_difference_as_percent_of_the_mean_size": 9.5, "mean_absolute_difference_in_changes_between_members_as_percent_of_their_mean_size": 25.3}}}, {"quantity": "formation energy from the elements at 0 K, with the Fermi level in mid-gap, in eV", "methods_and_checks": ["The guest comes from its element at 0 K, and any atom that it replaces returns to its own, so no compound limits their chemical potentials. The Fermi level is in the middle of HSE06's gap, and each method has its own lowest charge there. The elements have r²SCAN's structures and magnetic orders in each method, but for weak moments and moves worth under 0.05 eV, and any change that r²SCAN found in a larger supercell is added in each. Unless it's noted otherwise, the r²SCAN and rev-vdW-DF2 values are VASP's, shifted by our DFT code's difference from it on single points in r²SCAN. The HSE06 value comes from the same code and supercells as its levels, with no dispersion forces. The rev-vdW-DF2 value comes from single points in VASP on r²SCAN's structures and spins, at each charge within 0.5 eV of the lowest in r²SCAN. HSE06's and rev-vdW-DF2's formation energies haven't been checked against measurements."], "members": [{"member": "PbZrO3 (Pbam)", "note": "HSE06's value rests on elemental Zr, and a hybrid is poorly suited to a metal with partly filled d bands. The host is probably unstable at 0 K.", "r²SCAN": 4.06, "HSE06": 4.11, "rev-vdW-DF2": 3.66}, {"member": "ZrO2 (P2_1/c)", "note": "HSE06's value rests on elemental Zr, and a hybrid is poorly suited to a metal with partly filled d bands.", "r²SCAN": 4.82, "HSE06": 4.87, "rev-vdW-DF2": 4.3}, {"member": "HfZrO4 (Cmmm)", "note": "HSE06's value rests on elemental Zr, and a hybrid is poorly suited to a metal with partly filled d bands.", "r²SCAN": 4.36, "HSE06": 4.47, "rev-vdW-DF2": 3.99}, {"member": "HfZrO4 (P-1)", "note": "HSE06's value rests on elemental Zr, and a hybrid is poorly suited to a metal with partly filled d bands.", "r²SCAN": 4.76, "HSE06": 4.9, "rev-vdW-DF2": 4.33}, {"member": "ZrO2 (Pca2_1)", "note": "HSE06's value rests on elemental Zr, and a hybrid is poorly suited to a metal with partly filled d bands.", "r²SCAN": 4.15, "HSE06": 4.23, "rev-vdW-DF2": 3.63}, {"member": "HfZrO4 (P2_1)", "note": "HSE06's value rests on elemental Zr, and a hybrid is poorly suited to a metal with partly filled d bands.", "r²SCAN": 4.04, "HSE06": 4.2, "rev-vdW-DF2": 3.64}, {"member": "ZrO2 (P4_2/nmc)", "note": "HSE06's value rests on elemental Zr, and a hybrid is poorly suited to a metal with partly filled d bands.", "r²SCAN": 4.11, "HSE06": 4.15, "rev-vdW-DF2": 3.62}, {"member": "ZrSiO4 (I4_1/amd)", "note": "HSE06's value rests on elemental Zr, and a hybrid is poorly suited to a metal with partly filled d bands.", "r²SCAN": 4.64, "HSE06": 4.6, "rev-vdW-DF2": 4.36}], "agreement": {"margin": 0.1, "all methods": {"on_each_member's_sign": {"agree": 8, "disagree": 0}, "on_each_pair's_order": {"agree": 19, "disagree": 0, "too_close_to_tell": 9}}, "HSE06 against r²SCAN": {"on_each_member's_sign": {"agree": 8, "disagree": 0}, "on_each_pair's_order": {"agree": 21, "disagree": 0, "too_close_to_tell": 7}, "mean_difference": 0.0738, "mean_absolute_difference_as_percent_of_the_mean_size": 1.9, "mean_absolute_difference_in_changes_between_members_as_percent_of_their_mean_size": 19.6}, "rev-vdW-DF2 against r²SCAN": {"on_each_member's_sign": {"agree": 8, "disagree": 0}, "on_each_pair's_order": {"agree": 19, "disagree": 0, "too_close_to_tell": 9}, "mean_difference": -0.426, "mean_absolute_difference_as_percent_of_the_mean_size": 9.8, "mean_absolute_difference_in_changes_between_members_as_percent_of_their_mean_size": 25.4}}}]}